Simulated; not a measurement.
{"formula": "NaAcF4", "space_group": "P4/mmm", "property": "Bader charges", "method": {"name": "r²SCAN, with Bader's analysis of the density", "program": "our DFT code", "known_error": "In our tests on over 100 crystals, our DFT code's and VASP's mean charges of an element differed by 0.01 e in the median, and by about 0.3 e at most, in perchlorates, where our DFT code's match a calculation with all the electrons."}, "notes": ["A Bader charge is not an oxidation state: in a salt it's usually smaller, and in an alloy it also counts how the atoms share the space.", "Our own script averages the atoms' charges, and gives any maximum of the density on a bond between two like atoms of a non-metal or metalloid to those atoms.", "The values leave out spin–orbit coupling.", "The remaining notes are on the crystal's structure and ground state.", "The gap of a halide in r²SCAN is typically 25 to 35% too narrow, by our tests."], "values": {"mean_charges_e": {"Na": 0.92, "Ac": 2.47, "F": -0.85}, "mean_basin_volumes_Å3": {"Na": 9.0, "Ac": 21.1, "F": 16.5}}, "structure": {"cell": {"a": 4.149, "c": 5.65}, "sites": [["Na", "1a", 0, 0, 0], ["Ac", "1d", 0.5, 0.5, 0.5], ["F", "4i", 0, 0.5, 0.2529]], "relaxed_in": "r²SCAN", "starting_structure": "a calculated one from the Alexandria database"}, "ground_state": {"method": "r²SCAN", "program": "our DFT code", "energy_above_hull_meV_per_atom": 65, "magnetic_order": "none"}, "notes_on_the_results": {"notes": ["The remaining notes are on the crystal's structure and ground state.", "Another structure of this formula, one built by analogy with a form of NaYF₄, in space group P3, lies 32 meV per atom below the crystal."]}, "run_times": {"this_property": ["Our DFT code, r²SCAN single point with Bader charges (6 atoms, 392 k-points): 9 s on 4 vCPUs (Intel Xeon)."]}}